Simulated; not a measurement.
{"formula": "AgBiW2O8", "space_group": "C2/m", "property": "dielectric response", "method": {"name": "r²SCAN perturbation theory, at 0 K", "program": "dft", "known_error": "In our tests of r²SCAN on salts of Pb or Bi, without spin–orbit coupling, the static permittivity was typically 17% from the measured one and up to 68% (12 crystals), and no electronic permittivity under 10 was compared with a measurement."}, "notes": ["The indices and the reflectance, at normal incidence, hold well below the gap and above the vibrations, and the polarisability is by Clausius and Mossotti's relation. A single permittivity is a mean over directions, and the single index and the reflectance follow from the mean electronic permittivity. The principal indices are listed lowest first, and the birefringence is their spread.", "Tensors have x along a and y in the plane of a and b, and a Born tensor is that of the atom at its site's listed position, with a row for each direction of the field. An element's sites are numbered in the structure's order.", "The listed frequencies are harmonic, at Γ and transverse, with each degenerate set given once, and a negative one is imaginary. Stability away from Γ wasn't calculated.", "The remaining notes are on the crystal's structure and ground state.", "r²SCAN puts Cu's and Ag's filled d levels too high, so such a compound's gap is typically 0.8 to 1.5 eV too narrow, and can close.", "With spin–orbit coupling a gap in r²SCAN is usually too narrow, so it needn't be nearer the real one than the gap without."], "caution": "Some of these results are doubtful; see the notes after them.", "values": {"static_permittivity": 40.1, "electronic_permittivity": 5.2, "ionic_permittivity": 34.9, "refractive_index": 2.28, "principal_refractive_indices": [2.219, 2.296, 2.322], "birefringence": 0.104, "reflectance_below_the_gap": 0.152, "electronic_polarisability_Å3_per_formula_unit": 22.4, "static_permittivity_tensor": [[29.8, 0, -0.4], [0, 66.3, 0], [-0.4, 0, 24.2]], "electronic_permittivity_tensor": [[5.37, 0, 0.04], [0, 4.92, 0], [0.04, 0, 5.29]], "born_charges_e": [{"site": "Ag", "mean": 1.43, "tensor": [[1.58, 0, 0.18], [0, 1.16, 0], [0.11, 0, 1.56]]}, {"site": "Bi", "mean": 5.87, "tensor": [[6.45, 0, -0.34], [0, 5.82, 0], [0.01, 0, 5.35]]}, {"site": "W1", "mean": 6.0, "tensor": [[5.4, 0, 0.2], [0, 5.1, 0], [-0.36, 0, 7.51]]}, {"site": "W2", "mean": 6.15, "tensor": [[6.04, 0, -0.58], [0, 6.65, 0], [-0.09, 0, 5.76]]}, {"site": "O1", "mean": -2.3, "tensor": [[-3.17, 0, -1.07], [0, -1.77, 0], [-1.42, 0, -1.97]]}, {"site": "O2", "mean": -2.46, "tensor": [[-1.9, 0, -0.35], [0, -2.44, 0], [-0.22, 0, -3.04]]}, {"site": "O3", "mean": -2.3, "tensor": [[-2.3, 1.26, 1.62], [1.18, -1.73, -0.77], [1.73, -1.2, -2.87]]}, {"site": "O4", "mean": -2.38, "tensor": [[-2.29, -2.04, 0.4], [-1.74, -3.48, 0.29], [0.5, 0.41, -1.36]]}, {"site": "O5", "mean": -2.67, "tensor": [[-2.61, 0.62, -1.03], [0.84, -2.06, -0.54], [-1.24, -0.59, -3.35]]}], "infrared_active_frequencies_cm-1": [20, 67, 77, 85, 98, 105, 119, 144, 154, 174, 187, 205, 240, 242, 252, 291, 315, 336, 350, 350, 352, 393, 398, 433, 503, 574, 621, 705, 740, 763, 774, 873, 900], "permittivity_that_each_adds": [11.6, 1.14, 6.0, 1.58, 5.51, 0.35, 1.62, 0.73, 0.01, 0.43, 0.47, 0.08, 0.04, 0.2, 0.49, 0.32, 0.47, 0.89, 0.08, 0.05, 0.0, 0.2, 0.54, 0.46, 0.05, 0.34, 0.27, 0.0, 0.17, 0.52, 0.26, 0.01, 0.06], "other_optical_frequencies_cm-1": [-4, 35, 57, 57, 63, 78, 92, 98, 113, 124, 130, 156, 174, 178, 191, 236, 236, 268, 303, 307, 332, 334, 374, 390, 392, 428, 501, 514, 570, 578, 699, 724, 762, 762, 872, 914], "highest_polar_longitudinal_frequency_cm-1": 936}, "structure": {"cell": {"a": 10.181, "b": 11.058, "c": 7.271, "beta": 128.21}, "sites": [["Ag", "4i", 0.1973, 0, 0.5128], ["Bi", "4g", 0, 0.2147, 0], ["W", "4h", 0, 0.3412, 0.5], ["W", "4i", 0.2838, 0, 0.0199], ["O", "4i", 0.0596, 0, 0.8402], ["O", "4i", 0.4798, 0, 0.66], ["O", "8j", 0.0547, 0.2437, 0.3631], ["O", "8j", 0.1732, 0.3752, 0.0956], ["O", "8j", 0.2231, 0.3789, 0.7644]], "relaxed_in": "r²SCAN", "starting_structure": "a calculated one from the Materials Project"}, "ground_state": {"method": "r²SCAN", "program": "dft", "energy_above_hull_meV_per_atom": 0, "magnetic_order": "none"}, "notes_on_the_results": {"notes": ["Of the 34.9 that the ions add to the mean permittivity, 11.6 comes from the vibration at 20 cm⁻¹ (kinetic energy 85% Ag), 6.00 from that at 77 cm⁻¹ (60% Bi, 25% W and 14% O) and 5.51 from that at 98 cm⁻¹ (55% Bi, 20% W and 17% O).", "The lowest optical vibration's kinetic energy is 92% Ag, and the highest one's 97% O.", "The lowest frequency is too near zero to tell whether the crystal would distort, since for such a vibration a real one under 20 cm⁻¹ can't be told from an imaginary one.", "The structure's symmetry forbids piezoelectricity."]}, "run_times": {"this_property": ["r²SCAN DFPT Γ-point phonons, permittivity and Born charges with their ground state (24 atoms, 48 k-points, further k-points of its own for the field's response): 85 s on 16 vCPUs (Intel Xeon).", "r²SCAN DFPT Γ-point phonons with their ground state (24 atoms, 192 k-points): 3.7 min on 16 vCPUs (AMD EPYC).", "Together these used 82 vCPU-minutes."]}}